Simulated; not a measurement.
{"formula": "MnScInBr6", "space_group": "P312", "property": "magnetocrystalline anisotropy and orbital moments", "method": {"name": "r²SCAN with spin–orbit coupling, in the projected form, by second variation", "program": "dft", "known_error": "On insulators with first-row d³ or high-spin d⁵ ions in our tests, it missed the measured anisotropy by up to 0.35 meV per magnetic atom. On eight of those in the DFT code, second variation missed by up to 0.13 meV, which was half of that crystal's measured value, and gave the wrong sign for one with a tiny anisotropy. r²SCAN has no unique form for spins that can tilt. On 60 random magnets with small cells, in the DFT code but with older PAW data and coarser k-meshes, the spin–orbit part in its multicollinear form, which we trust less, differed from the projected form's by a median of 21%, and had the other sign for 6. In the projected form, second variation came within 10% of self-consistent runs for 56 of the 58 of those that had both."}, "notes": ["Spin–orbit coupling is added to the collinear state by second variation. In r²SCAN the spin moments within atomic spheres are Mn ±4.50 μB. This calculation leaves out the U, so its moments and gap differ from the ground state's. Without spin–orbit coupling, and on a rough k-mesh, the gap is about 2.2 eV.", "The anisotropy is for 0 K, and includes the dipolar energy. We haven't tested the orbital moments against measurements.", "The remaining notes are on the crystal's structure and ground state.", "In our tests on five chlorides and bromides, the gap in r²SCAN with a U was up to 1.5 eV too narrow.", "r²SCAN+U+rVV10 can choose the wrong magnetic order, or give one to a crystal that really has none."], "caution": "Some of these results are doubtful; see the notes after them.", "structure": {"cell": {"a": 6.907, "c": 6.94}, "sites": [["Mn", "1a", 0, 0, 0], ["Sc", "1c", "1/3", "2/3", 0], ["In", "1f", "2/3", "1/3", 0.5], ["Br", "6l", 0.0411, 0.3371, 0.2225]], "relaxed_in": "r²SCAN+U+rVV10 (U = 1.7 eV on Mn)", "starting_structure": "a calculated one from the Alexandria database"}, "values": {"anisotropy_constant_MJ_per_m3": -0.0052, "anisotropy_energy_meV_per_magnetic_atom": -0.0094, "easy_plane_at_right_angles_to": "c", "direction_is_clear_of_the_known_error": false, "orbital_moments_μB": {"spins along c": {"Mn": 0.013}, "spins along [1 −1 0]": {"Mn": 0.012}}}, "ground_state": {"method": "r²SCAN+U+rVV10", "program": "dft", "energy_above_hull_meV_per_atom": 32, "magnetic_order": "antiferromagnetic"}, "notes_on_the_results": {"notes": ["In the calculated order, spins are parallel out to 6.91 Å, and opposed in all of the Mn–Mn pairs at 6.94 Å and in all at 9.79 Å. The real crystal's pattern can be another.", "The spins come out lying in the plane at right angles to c. Along c they cost 0.0094 meV per magnetic atom more, so K = −0.0052 MJ/m³. K is less than semilocal functionals usually miss by in an insulator, so which direction is easier isn't settled.", "In meV per magnetic atom, the energy along [1 −1 0] less that along c is made of +0.0247 from spin–orbit coupling in second variation and −0.0341 from the dipolar fields between the atoms (without a sample's shape). Half the change in each element's spin–orbit energy is Mn +0.0137, Sc +0.0005, In −0.0006, Br +0.0107. That splits what two elements cause together equally between them, and would add up to the first part if second order were exact.", "Orbital moments are means over a site's atoms, projected on orthogonalised (Löwdin) atomic orbitals, in second variation, and positive where parallel to the atom's spin.", "The dipolar part is summed over the spin density of the run without spin–orbit coupling. It leaves out each atom's field on itself, taking an atom to be all the points that lie nearest to it. With touching spheres as the atoms, it would be −0.0340 meV per magnetic atom, in place of −0.0341.", "In its projected form, r²SCAN sees the spin density only along the direction that is being tested, so a tilt of the spins away from that direction has no exchange field.", "The finest k-mesh has 256 points, with a smearing of 0.05 eV. The directions are compared by their free energies at that smearing. The PAW data and the cutoff, of 528 eV, are the defaults of the DFT code."]}, "run_times": {"this_property": ["r²SCAN single point (18 atoms, 32 k-points, spin-polarised): 10 s on 8 vCPUs (Intel Xeon).", "NumPy and SciPy, dipolar sum over the spin density: 8 s on 8 vCPUs (Intel Xeon).", "r²SCAN single point with force-theorem magnetic anisotropy, continued from the converged state, 2 runs (18 atoms, 32 k-points, spin-polarised): 34 s and 1.7 min (256-point k-mesh for the non-self-consistent bands) on 8 vCPUs (Intel Xeon).", "Together these used 21 vCPU-minutes."]}}